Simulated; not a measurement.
{"formula": "BaAl4O7", "space_group": "Pnma", "property": "point defect", "of": {"defect": "Si on Al's site", "site": ["Al", "8d", 0.0922, 0.6319, 0.2937]}, "method": {"name": "DD-RSH-CAM supercell at one k-point, with the atoms held where r²SCAN left them after a search in PBEsol, and corrected for its size", "program": "VASP 6.6.1, with our DFT code for the band gap and the permittivities, and pydefect 0.10.1 for the correction", "known_error": "Seventeen donors' levels were 0.19 eV from measured ones on average, but the six deeper than 0.1 eV were 0.4 off and the worst 1.7."}, "notes": ["Only the nearest neighbours are listed, so longer bonds may be left out.", "In our tests on nine oxides of Zn, Cd or main-group metals, DD-RSH-CAM's gap was always wider than the measured one, by 0.7 eV on average. So this gap may be too wide, and levels may lie nearer one edge or both than is given.", "The remaining notes are on the crystal's structure and ground state.", "The gap in r²SCAN is typically 20 to 30% too narrow, by our tests."], "caution": "The crystal's structure or ground state is in some doubt; see the notes after the results.", "values": {"host_band_gap_eV": 8.36, "stable_charges": [1, -1], "transition_levels": [{"charges": "+1/-1", "above_valence_band_eV": 7.86, "below_conduction_band_eV": 0.49}]}, "structure": {"cell": {"a": 10.264, "b": 12.891, "c": 4.898}, "sites": [["Ba", "4c", 0.1664, 0.25, 0.2266], ["Al", "8d", 0.0922, 0.6319, 0.2937], ["Al", "8d", 0.1569, 0.0016, 0.7997], ["O", "4c", 0.3384, 0.25, 0.7082], ["O", "8d", 0.0693, 0.1162, 0.8024], ["O", "8d", 0.1097, 0.6134, 0.6454], ["O", "8d", 0.1899, 0.5312, 0.1453]], "relaxed_in": "r²SCAN", "starting_structure": "a calculated one from the Materials Project"}, "ground_state": {"method": "r²SCAN", "program": "our DFT code", "energy_above_hull_meV_per_atom": 40, "magnetic_order": "none"}, "notes_on_the_results": {"notes": ["Charges from +1 to −1 were calculated, in a supercell of 96 atoms whose images lie 9.8 Å apart. There, at one mean-value k-point, away from Γ, VASP relaxed 13 defect structures with PBEsol, and then, with r²SCAN, the best at each charge that the defect held. A relaxation stops, often at its first step in the second functional, once it is predicted to gain under 4 meV more in the first or 8 meV in the second, and that gain is counted. One that runs out of steps may have up to 50 meV left. The size correction (after Kumagai and Oba) uses a static permittivity of 8.6 to 16.8 by axis. Of two sites it is on the one that is lowest at a charge of +1, by 0.42 eV in PBEsol. Its other charges were started only there, and on another site its levels may differ.", "VASP then ran DD-RSH-CAM on two of the defect's structures and on the perfect cell, with the atoms held. Those are the states that were stable in r²SCAN or might become so, and the hybrid hasn't tested any other charge. The valence-band top is the perfect cell's highest level, moved by r²SCAN's step from its k-point to the true top, and the gap of 8.4 eV is DD-RSH-CAM's by our DFT code. DD-RSH-CAM's share of exact exchange falls from 100% at short range to 36% at long range, which is the inverse of the crystal's electronic permittivity, and is half way between at 0.4 Å.", "As the Fermi level rises through the gap, the defect's charge goes from +1 to −1. (+1/−1) lies 7.86 eV above the valence-band top and 0.49 eV below the conduction-band bottom. It takes more than one electron at once (negative U), and there the charge 0 lies 0.46 eV higher by a hydrogen-like estimate.", "Counting from the valence-band top, the study from r²SCAN's energies, in HSE06's gap of 6.0 eV, has (+1/−1) at 5.94 eV. That puts (+1/−1) 0.09 eV below HSE06's conduction-band bottom.", "At a charge of +1, it has 4 O at 1.60 to 1.67 Å, where Al had 4 O at 1.73 to 1.79 Å. At a charge of −1, it has 4 O at 1.69 to 1.83 Å, where Al had 4 O at 1.73 to 1.79 Å, and lies 0.3 Å off the site, and 3 O atoms have moved 0.9 to 1.1 Å off their sites.", "The remaining notes are on the crystal's structure and ground state.", "The crystal's relaxation began in space group Pmc2_1 with 48 atoms in the primitive cell, and ended within 0.03 Å of the higher symmetry of space group Pnma.", "Another structure of this formula, one built by analogy with a form of SrAl₄O₇, in space group C2/c, lies 24 meV per atom below the crystal."]}, "run_times": {"this_property": ["Our DFT code, r²SCAN DFPT permittivity and Born charges with their ground state (48 atoms, 16 k-points, further k-points of its own for the field's response): 36 s on 16 vCPUs (AMD EPYC).", "Our DFT code, RPA@r²SCAN dielectric matrix at one q-point with its ground state (48 atoms, 2 k-points, 2,704 empty bands, 100 eV screening cutoff): 3.2 min on 16 vCPUs (AMD EPYC).", "Our DFT code, DD-RSH-CAM single point (48 atoms, 8 k-points): 2.0 min on 32 vCPUs (AMD EPYC).", "Our DFT code, DD-RSH-CAM's screened stand-in single point with band energies (48 atoms, 8 k-points, bands at 1 k-point): 2.4 min on 32 vCPUs (AMD EPYC).", "Our DFT code, r²SCAN single point (48 atoms, 16 k-points): 42 s on 4 vCPUs (Intel Xeon).", "Our DFT code, r²SCAN single point (48 atoms, 72 k-points): 41 s on 16 vCPUs (Intel Xeon).", "Our DFT code, HSE06 single point with band energies (48 atoms, 8 k-points, bands at 1 k-point): 91 s on 32 vCPUs (AMD EPYC).", "Our DFT code, r²SCAN single point with band energies (48 atoms, 32 k-points, bands at 4 k-points): 15 s on 16 vCPUs (AMD EPYC).", "Our DFT code, r²SCAN DFPT Γ-point phonons, permittivity and Born charges with their ground state (48 atoms, 16 k-points, further k-points of its own for the field's response): 4.8 min on 16 vCPUs (Intel Xeon).", "pydefect, finite-size charge corrections, 14 runs: 2 to 3 s each on 4 vCPUs, summing to 31 s.", "Its runs, timed or not, include those on the perfect crystal, and the semilocal search for the defect's structures."]}}